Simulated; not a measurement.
{"formula": "La3CuSiSe7", "space_group": "P6_3", "property": "Raman spectrum", "method": {"name": "harmonic modes at Γ, from force constants by displacements in r²SCAN+rVV10, and Born charges and Raman tensors by perturbation theory in r²SCAN, with Placzek's formula for a powder's areas at 532 nm and 300 K, off resonance", "program": "The DFT code, with our own scripts for the modes, their symmetries and their areas", "known_error": "In our tests on 40 insulators, half of 110 measured Raman lines were met within 1.4%, and nine in ten within 7%; the line of largest area was the one that is measured strongest in 8 of 10 crystals (whose spectra we took from memory), and no efficiency was set against a measured one."}, "notes": ["Strongest means of largest area. Widths aren't calculated, and a narrow line may stand taller.", "Only a few kinds of bond are examined in naming a mode's motion, so it may also stretch others.", "Polar modes are given at their transverse frequencies, with only the Raman area that is scattered within about 15 cm⁻¹ of those. Their longitudinal and oblique waves scatter at other frequencies, and are left out of the lines, the total and the shares.", "Copper's filled 3d levels lie too high in r²SCAN, which often makes the gap far too narrow, so the electrons' response may be several times too large.", "Stability away from Γ wasn't calculated.", "The remaining notes are on the crystal's structure and ground state.", "r²SCAN+rVV10 puts Cu's and Ag's filled d levels too high, so such a compound's gap is typically 0.6 to 1.1 eV too narrow, and can close."], "caution": "Some of these results are doubtful; see the notes after them.", "structure": {"cell": {"a": 10.713, "c": 6.099}, "sites": [["La", "6c", 0.1281, 0.3565, 0], ["Cu", "2a", 0, 0, 0.4748], ["Si", "2b", "1/3", "2/3", 0.5874], ["Se", "2b", "1/3", "2/3", 0.2191], ["Se", "6c", 0.0899, 0.2516, 0.4855], ["Se", "6c", 0.1079, 0.5837, 0.7292]], "relaxed_in": "r²SCAN+rVV10", "starting_structure": "a calculated one from the Materials Project"}, "values": {"lines_allowed_by_symmetry": 34, "strongest_line_cm-1": 224, "strongest_line_percent_of_area": 34, "strongest_line_efficiency_1e-9_per_cm_per_sr": 940, "total_efficiency_1e-9_per_cm_per_sr": 2800, "lines": [{"frequency_cm-1": 45, "symmetry": "A", "area_percent_of_strongest": null, "kinetic_energy_and_motion": "La 65%, Se 33%"}, {"frequency_cm-1": 66, "symmetry": "E2", "area_percent_of_strongest": 2, "kinetic_energy_and_motion": "Se 53%, La 42%"}, {"frequency_cm-1": 67, "symmetry": "A", "area_percent_of_strongest": 7, "kinetic_energy_and_motion": "Cu 63%, Se 29%"}, {"frequency_cm-1": 67, "symmetry": "E1", "area_percent_of_strongest": 2, "kinetic_energy_and_motion": "La 66%, Se 33%"}, {"frequency_cm-1": 75, "symmetry": "E2", "area_percent_of_strongest": 2, "kinetic_energy_and_motion": "La 58%, Se 32%"}, {"frequency_cm-1": 86, "symmetry": "E2", "area_percent_of_strongest": 3, "kinetic_energy_and_motion": "Se 50%, La 26%, Cu 24%"}, {"frequency_cm-1": 87, "symmetry": "E1", "area_percent_of_strongest": 20, "kinetic_energy_and_motion": "Se 72%, Cu 16%"}, {"frequency_cm-1": 94, "symmetry": "E1", "area_percent_of_strongest": 3, "kinetic_energy_and_motion": "Se 55%, La 35%"}, {"frequency_cm-1": 95, "symmetry": "A", "area_percent_of_strongest": 13, "kinetic_energy_and_motion": "Se 61%, Cu 19%, La 17%"}, {"frequency_cm-1": 96, "symmetry": "E2", "area_percent_of_strongest": "<1", "kinetic_energy_and_motion": "Se 57%, La 41%"}, {"frequency_cm-1": 100, "symmetry": "E1", "area_percent_of_strongest": 9, "kinetic_energy_and_motion": "Se 64%, La 25%"}, {"frequency_cm-1": 106, "symmetry": "E2", "area_percent_of_strongest": "<1", "kinetic_energy_and_motion": "Se 61%, La 28%"}, {"frequency_cm-1": 117, "symmetry": "E2", "area_percent_of_strongest": 3, "kinetic_energy_and_motion": "Se 57%, La 40%"}, {"frequency_cm-1": 119, "symmetry": "E1", "area_percent_of_strongest": 18, "kinetic_energy_and_motion": "Se 61%, La 36%"}, {"frequency_cm-1": 126, "symmetry": "A", "area_percent_of_strongest": 5, "kinetic_energy_and_motion": "Se 50%, La 40%"}, {"frequency_cm-1": 130, "symmetry": "E1", "area_percent_of_strongest": 12, "kinetic_energy_and_motion": "Se 58%, La 41%"}, {"frequency_cm-1": 131, "symmetry": "E2", "area_percent_of_strongest": 3, "kinetic_energy_and_motion": "Se 90%"}, {"frequency_cm-1": 135, "symmetry": "A", "area_percent_of_strongest": 2, "kinetic_energy_and_motion": "Se 77%, La 22%"}, {"frequency_cm-1": 139, "symmetry": "E1", "area_percent_of_strongest": 22, "kinetic_energy_and_motion": "Se 78%, La 19%"}, {"frequency_cm-1": 142, "symmetry": "E2", "area_percent_of_strongest": 4, "kinetic_energy_and_motion": "Se 69%, La 29%"}, {"frequency_cm-1": 151, "symmetry": "A", "area_percent_of_strongest": 12, "kinetic_energy_and_motion": "La 63%, Se 34%"}, {"frequency_cm-1": 161, "symmetry": "A", "area_percent_of_strongest": 5, "kinetic_energy_and_motion": "Se 67%, La 33%"}, {"frequency_cm-1": 167, "symmetry": "E2", "area_percent_of_strongest": 10, "kinetic_energy_and_motion": "Se 90%"}, {"frequency_cm-1": 171, "symmetry": "E1", "area_percent_of_strongest": "<1", "kinetic_energy_and_motion": "Se 75%, La 22%"}, {"frequency_cm-1": 171, "symmetry": "A", "area_percent_of_strongest": 9, "kinetic_energy_and_motion": "Se 95%"}, {"frequency_cm-1": 184, "symmetry": "E1", "area_percent_of_strongest": 1, "kinetic_energy_and_motion": "Se 91%"}, {"frequency_cm-1": 185, "symmetry": "E2", "area_percent_of_strongest": 9, "kinetic_energy_and_motion": "Se 81%, La 17%"}, {"frequency_cm-1": 185, "symmetry": "A", "area_percent_of_strongest": 2, "kinetic_energy_and_motion": "Se 86%"}, {"frequency_cm-1": 224, "symmetry": "A", "area_percent_of_strongest": 100, "kinetic_energy_and_motion": "Se 99%"}, {"frequency_cm-1": 225, "symmetry": "E1", "area_percent_of_strongest": 6, "kinetic_energy_and_motion": "Cu 54%, Se 45%; stretches Cu–Se"}, {"frequency_cm-1": 226, "symmetry": "E2", "area_percent_of_strongest": 6, "kinetic_energy_and_motion": "Cu 55%, Se 44%; stretches Cu–Se"}, {"frequency_cm-1": 396, "symmetry": "E1", "area_percent_of_strongest": "<1", "kinetic_energy_and_motion": "Si 83%, Se 17%; stretches Si–Se"}, {"frequency_cm-1": 408, "symmetry": "E2", "area_percent_of_strongest": "<1", "kinetic_energy_and_motion": "Si 82%, Se 18%; stretches Si–Se"}, {"frequency_cm-1": 437, "symmetry": "A", "area_percent_of_strongest": 1, "kinetic_energy_and_motion": "Si 83%, Se 17%; stretches Si–Se"}], "optical_modes_by_where_symmetry_allows_them": {"Raman": "12E2", "Raman and infrared": "11A + 11E1", "neither Raman nor infrared": "12B"}, "mean_electronic_permittivity": 7.57}, "ground_state": {"method": "r²SCAN+rVV10", "program": "dft", "energy_above_hull_meV_per_atom": 0, "magnetic_order": "none"}, "notes_on_the_results": {"notes": ["Its lines under 50 cm⁻¹ aren't counted among the strongest, in the shares or in the efficiencies. They lie close to the laser's own line, and their areas go nearly as the inverse square of an unsure frequency. As calculated, and in percent of the strongest line above 50 cm⁻¹, the area is 3 at 45 cm⁻¹.", "In the vibration at 224 cm⁻¹, with the largest move of an atom taken as 0.1 Å, the first-order changes of length include +0.09 to +0.10 Å for Si–Se (2.25 to 2.29 Å long, and changing most at 2.29) and −0.06 to +0.01 Å for La–Se (2.98 to 3.29 Å long, and changing most at 3.22).", "For the three strongest lines above 50 cm⁻¹, the sites with at least 15% of the kinetic energy are: Se3 (74%) and Se1 (25%) in the A line at 224 cm⁻¹; Se3 (58%) and La (19%) in the E1 line at 139 cm⁻¹; Se2 (26%), Se1 (25%), Se3 (22%) and Cu (16%) in the E1 line at 87 cm⁻¹. An element's sites are numbered in the structure's order.", "With a least direct gap of only 1.95 eV in r²SCAN+rVV10, the Raman strengths are rough, and in our test a gap of 1.2 eV gave ZnO the wrong strongest line. They grow fast as a gap narrows, so any error in the gap shows in them, and a laser of 2.33 eV that is near the real gap, or above it, gives other strengths, by resonance."]}, "run_times": {"this_property": ["r²SCAN+rVV10 finite-difference Γ-point phonons with their ground state (24 atoms, 45 k-points): 12 min on 16 vCPUs (AMD EPYC).", "r²SCAN DFPT permittivity and Born charges with their ground state (24 atoms, 45 k-points, further k-points of its own for the field's response): 1.7 min on 16 vCPUs (AMD EPYC).", "r²SCAN DFPT Raman tensors and χ⁽²⁾ with their ground state (24 atoms, 36 k-points, further k-points of its own for the field's response): 10 min on 16 vCPUs (Intel Xeon).", "Together these used 6.4 vCPU-hours."]}}